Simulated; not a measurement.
{"formula": "ScCo2BC", "space_group": "Cmcm", "property": "band gap", "method": {"name": "HSE06, without phonons or spin–orbit coupling", "program": "dft", "known_error": "In our tests HSE06 closed several narrow gaps, of up to 0.3 eV, and an optical one of 0.75 eV. A zero can also be false where the real crystal has a lower symmetry."}, "notes": ["The remaining notes are on the crystal's structure and ground state.", "r²SCAN puts the magnetic metals Cr, Fe and Co too low in energy beside many of their compounds, so one that has been made can seem unstable, most of all where that element is among its competing phases."], "structure": {"cell": {"a": 3.318, "b": 9.854, "c": 6.285}, "sites": [["Sc", "4c", 0, 0.4507, 0.25], ["Co", "8f", 0, 0.1711, 0.0605], ["B", "4c", 0, 0.7327, 0.25], ["C", "4a", 0, 0, 0]], "relaxed_in": "r²SCAN", "starting_structure": "a calculated one from the Alexandria database"}, "values": {"band_gap_eV": 0.0}, "ground_state": {"method": "r²SCAN", "program": "dft", "energy_above_hull_meV_per_atom": 69, "band_gap_eV": 0.0, "magnetic_order": "none"}, "run_times": {"this_property": ["HSE06 single point with band energies (10 atoms, 144 k-points, bands at 12 k-points): 53 s on 16 vCPUs (Intel Xeon)."]}}